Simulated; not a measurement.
{"subject": "Segregation of S in place of Si to the coincidence interface of C54 TiSi2(001) with Si-terminated 3C-SiC(111)", "series": ["Guests in place of Si at the coincidence interface of C54 TiSi2(001) with Si-terminated 3C-SiC(111), in which the guest changes", "S in place of Si at the interfaces of TiSi2 (C54), in which the other material or the faces that meet changes"], "method": "Plane-wave PAW r²SCAN, at a cutoff of 390 eV, with no spin–orbit coupling, zero-point energy or entropy. The periodic cell has 119 sites and one guest for every 0.59 nm² of the interface, 8.2 Å from its images. Its size is fixed, and its second interface, whose atoms are held, is 14.9 Å away across the TiSi2. The learned potential PET-MAD proposed forms at the interface from 62 starts. r²SCAN relaxed 8 of those forms, mostly the likeliest to be lowest. The perfect crystal, in a cell of 96 sites, was searched likewise. Throughout, the perfect crystal included, the guest replaces one Si atom. It may prefer another sort of site, which isn't compared here. A guest beside a vacancy wasn't tried, and a large one may lie lower there. Nor was it tried on the sites of the SiC or inside that, where it may lie lower. Relaxations ran to 0.015 eV/Å, looser than the program's default, on 6 k-points with a Gaussian smearing of 0.25 eV. Each energy is a single point on 39 k-points, at a smearing of 0.15 eV, with a search for lower electronic states, extrapolated to no smearing. In those the program solves a few k-points and interpolates to the rest, which isn't its default, and the search's trials take a coarser mesh. The other cells' meshes are about as dense. The other methods are such single points on r²SCAN's lowest structures, scaled to their own volume of TiSi2: PBEsol (390 eV, lengths × 0.996) and RPBE (390 eV, lengths × 1.0114). Neighbours are an element's atoms up to 1.25 times as far as its nearest. A segregation energy is a form's energy less that of the guest's lowest form in the perfect crystal, so a negative one means that the interface binds it. Whether the guest would dissolve or precipitate isn't tested.", "known_errors": "In our tests on 6 cases at interfaces, twice the area moved the lowest segregation energy by 0.04 eV on average (8% of the mean size, and at most 0.11 eV), and the change in the work of separation by 0.07 eV on average (8% of the mean size, and at most 0.18 eV). Harder searches on other potentials found a form over 0.05 eV lower, in the bulk or at the interface, in none of 20 random cases, and on the faces in 4 of 20. None of those tests had a compound wire or SiO2. ", "lab_check": "Too few measurements could be compared to pass or fail our segregation energies at interfaces. Against the only one, a loosely measured enthalpy at Al's interface with Al₂O₃, r²SCAN bound the guest too weakly, by 57% of the measured size.", "clean_interface": {"method": "r²SCAN", "surface_cells_of_wire_and_partner": [3, 7], "angle_between_their_shortest_lattice_vectors_deg": 10.7, "wire_strain_percent": 0, "partner_principal_strains_percent": [1.6, 1.0], "wire_thickness_A": 14.9, "partner_thickness_A": 10.3, "wire_atoms_in_a_full_layer": 9, "wire_atoms_added_at_the_interface": 0, "wires_outer_layers": [{"atoms": 9, "spacing_from_the_partners_first_layer_A": 2.26}], "pairs_across_the_interface": {"Si-C": {"shortest_A": 3.11}, "Si-Si": {"shortest_A": 2.36, "within_2.66_A": {"pairs_per_nm2": 10.2, "mean_A": 2.51}}, "Ti-C": {"shortest_A": 2.49, "within_2.83_A": {"pairs_per_nm2": 3.4, "mean_A": 2.57}}, "Ti-Si": {"shortest_A": 2.61, "within_3.25_A": {"pairs_per_nm2": 15.3, "mean_A": 2.81}}}, "work_of_separation_J_m2": 2.83, "parted_face": "The faces keep the interface's own arrangement or number of atoms, so they aren't both perfect.", "work_of_adhesion_against_a_perfect_face_J_m2": 2.8, "work_of_parting_one_layer_within_the_wire_J_m2": 2.85, "found_by": "learned potentials' searches over translations and the number of the wire's formula units, with the lowest forms relaxed in r²SCAN. The orientation and termination were chosen, and the interface was kept sharp.", "antisites": "The clean interface already has Ti on a site of the crystal's Si (0.8 Å from the plane) and Si on a site of the crystal's Ti (1.4 Å from the plane). Sites here are named by their atoms in the clean cell. So a guest or vacancy in such an atom's place is really on the other sublattice, and its binding includes that antisite's removal, while the other element in its place restores the crystal's order."}, "in_the_perfect_crystal": [{"form": "in place of Si", "r²SCAN": {"site_without_the_guest": {"neighbours": "5 Si at a mean 2.66 Å and 5 Ti at a mean 2.67 Å", "Voronoi_volume_A3": 13.9}, "guest_to_neighbours_A": {"Ti": [2.48, 2.48, 2.66, 2.66, 2.74], "Si": [2.63, 2.64, 2.71, 2.92, 2.92, 3.22, 3.22, 3.24, 3.25]}, "guest_Voronoi_volume_A3": 14.2, "largest_move_of_the_host_A": 0.13, "guest_Bader_charge_e": -1.15}}], "at_the_interface": [{"form": "in place of Si, 1.2 Å from the plane", "such_places_per_nm2": 1.7, "r²SCAN": {"site_without_the_guest": {"neighbours": "3 Ti at a mean 2.61 Å, 7 Si at a mean 2.77 Å and 3 C at a mean 3.50 Å", "Voronoi_volume_A3": 14.8}, "guest_off_that_site_A": 0.5, "guest_to_neighbours_A": {"Ti": [2.39, 2.43, 2.51], "Si": [2.42, 2.76, 2.83, 3.02]}, "guest_Voronoi_volume_A3": 15.5, "largest_move_of_the_host_A": 0.36, "guest_Bader_charge_e": -1.16, "segregation_energy_eV": -0.53}}, {"form": "in place of Si, 1.2 Å from the plane", "such_places_per_nm2": 1.7, "r²SCAN": {"site_without_the_guest": {"neighbours": "4 Si at a mean 2.66 Å, 4 Ti at a mean 2.61 Å and 2 C at a mean 3.38 Å", "Voronoi_volume_A3": 14.9}, "guest_off_that_site_A": 0.34, "guest_to_neighbours_A": {"Si": [2.29, 2.8], "Ti": [2.45, 2.55, 2.57, 2.85], "C": [3.01, 3.31, 3.75]}, "guest_Voronoi_volume_A3": 15.6, "largest_move_of_the_host_A": 0.27, "guest_Bader_charge_e": -1.31, "segregation_energy_eV": -0.34}}, {"form": "in place of Si, 1.1 Å from the plane", "such_places_per_nm2": 1.7, "r²SCAN": {"site_without_the_guest": {"neighbours": "4 Si at a mean 2.54 Å, 3 Ti at a mean 2.62 Å and 3 C at a mean 3.47 Å", "Voronoi_volume_A3": 14.8}, "guest_to_neighbours_A": {"Si": [2.22, 2.44], "Ti": [2.48, 2.56, 2.69]}, "guest_Voronoi_volume_A3": 15.7, "largest_move_of_the_host_A": 0.33, "guest_Bader_charge_e": -1.38, "segregation_energy_eV": -0.32}}, {"form": "in place of Si, 1.1 Å from the plane", "such_places_per_nm2": 1.7, "r²SCAN": {"site_without_the_guest": {"neighbours": "4 Si at a mean 2.64 Å, 4 Ti at a mean 2.59 Å and 4 C at a mean 3.58 Å", "Voronoi_volume_A3": 14.7}, "guest_to_neighbours_A": {"Si": [2.33, 2.77], "Ti": [2.46, 2.51, 2.52, 2.59], "C": [3.04, 3.34, 3.71, 3.76]}, "guest_Voronoi_volume_A3": 14.9, "largest_move_of_the_host_A": 0.31, "guest_Bader_charge_e": -1.34, "segregation_energy_eV": -0.28}}, {"form": "in place of Si, 1.2 Å from the plane", "such_places_per_nm2": 1.7, "r²SCAN": {"site_without_the_guest": {"neighbours": "5 Si at a mean 2.68 Å, 4 Ti at a mean 2.62 Å and 2 C at a mean 3.43 Å", "Voronoi_volume_A3": 14.5}, "guest_to_neighbours_A": {"Ti": [2.39, 2.51, 2.51, 2.86], "Si": [2.58, 2.62, 2.78, 3.02, 3.1, 3.16], "C": [3.08, 3.65]}, "guest_Voronoi_volume_A3": 15.2, "largest_move_of_the_host_A": 0.27, "guest_Bader_charge_e": -1.18, "segregation_energy_eV": -0.2}}, {"form": "in place of Si, 3.4 Å from the plane", "such_places_per_nm2": 1.7, "r²SCAN": {"site_without_the_guest": {"neighbours": "6 Si at a mean 2.75 Å and 5 Ti at a mean 2.67 Å", "Voronoi_volume_A3": 13.9}, "guest_to_neighbours_A": {"Ti": [2.4, 2.42, 2.58, 2.69, 2.73], "Si": [2.52, 2.74, 2.75, 2.93, 3.04, 3.11, 3.13]}, "guest_Voronoi_volume_A3": 14.0, "largest_move_of_the_host_A": 0.19, "guest_Bader_charge_e": -1.18, "segregation_energy_eV": -0.03}}, {"form": "in place of Si, 3.4 Å from the plane (the tightest site)", "such_places_per_nm2": 1.7, "r²SCAN": {"site_without_the_guest": {"neighbours": "7 Si at a mean 2.67 Å and 4 Ti at a mean 2.69 Å", "Voronoi_volume_A3": 13.6}, "guest_to_neighbours_A": {"Ti": [2.37, 2.6, 2.71, 2.74], "Si": [2.4, 2.69, 2.75, 2.78, 2.87, 2.94]}, "guest_Voronoi_volume_A3": 14.2, "largest_move_of_the_host_A": 0.21, "guest_Bader_charge_e": -1.17, "segregation_energy_eV": -0.01}}, {"form": "in place of Si, 0.9 Å from the plane (the roomiest site)", "such_places_per_nm2": 1.7, "r²SCAN": {"site_without_the_guest": {"neighbours": "6 Si at a mean 2.65 Å, 2 Ti at a mean 2.67 Å and 3 C at a mean 3.68 Å", "Voronoi_volume_A3": 15.4}, "guest_off_that_site_A": 0.8, "guest_to_neighbours_A": {"Si": [2.18, 2.43], "Ti": [2.51, 2.9]}, "guest_Voronoi_volume_A3": 16.1, "largest_move_of_the_host_A": 0.32, "guest_Bader_charge_e": -1.32, "segregation_energy_eV": 0.05}}], "lowest_form": {"segregation_energy_eV": {"r²SCAN": -0.53, "PBEsol": -0.34, "RPBE": -0.53}, "agreement": "The methods agree on the sign. In r²SCAN, PBEsol and RPBE the interface binds the guest. They span 0.19 eV, or 36% of the largest."}, "cohesion": {"method": "The cell is parted between its two materials by 13 Å of vacuum, with a dipole correction, and relaxed. The change in the work of separation is the guest's energy on the faces less that in its lowest form at the interface (Rice and Wang's measure), so a positive one strengthens it and a negative one embrittles it. This is ideal brittle parting, with no plasticity, and it matters only as far as the guest gathers there. r²SCAN relaxed 3 of the potential's forms on the faces. The two materials stay joined at the cell's second interface.", "lab_check": "This sort missed its lab check, of the sign of a guest's effect on adhesion. With the guest in the lowest form that counted on either face, r²SCAN (in some cases r²SCAN+rVV10) had the right sign in 12 of 13 cases where it lowers a measured adhesion, and in 6 of 11 where it raises one (3 of 11 before we found values on oxides' faces unsound, and stopped counting them). With the guest kept on the wire's face those were 9 of 13 and 9 of 11. Most of the measurements are loose, and a bare face can be far more reactive than a real one.", "doubts": ["Some of these results are doubtful; see the notes after them."], "with_the_guest_on_the_face_of_the_wire": {"form": "in place of Si, 0.7 Å beyond the outermost plane of the face of TiSi2", "r²SCAN": {"site_without_the_guest": {"neighbours": "2 Si at a mean 2.50 Å and 4 Ti at a mean 2.60 Å"}, "guest_off_that_site_A": 1.42, "guest_to_neighbours_A": {"Ti": [2.32, 2.53, 2.54]}, "largest_move_of_the_host_A": 0.22, "guest_Bader_charge_e": -1.14, "change_in_work_function_eV": 0.5, "segregation_energy_eV": -1.7}, "change_in_work_of_separation_eV_per_guest": {"r²SCAN": -1.17, "PBEsol": -0.91, "RPBE": -1.14}, "at_this_coverage": {"r²SCAN": {"J_m2": -0.32, "percent_of_the_clean_work": -11.2}}, "agreement": "The methods agree on the sign. In r²SCAN, PBEsol and RPBE it lowers the work of this parting, which may not be the easiest. They span 0.26 eV, or 22% of the largest."}, "with_the_guest_on_the_face_of_the_other_material": "No form there counted, so there's no value, though that parting may be the easier one.", "notes_on_the_results": {"doubts": ["In r²SCAN, PBEsol and RPBE, on the faces, the cell without the guest is magnetic, and the guest can change its moments."]}}, "structure": {"about": "The lowest form at the interface, relaxed in r²SCAN, in Å, from the guest outwards. The interface is normal to z.", "cell": [[7.115, 4.132, 0.0], [-7.158, 4.132, 0.0], [-0.29, -1.287, 25.18]], "atoms": "S 0.00 0.00 0.00; Ti 0.07 1.03 -2.15; Si 0.05 2.42 0.06; Ti -2.25 0.91 -0.04; Ti 2.28 1.04 0.08; Si -1.41 -0.66 2.28; Si 0.15 -1.65 -2.30; Si 0.67 1.76 2.36; Si -2.51 -1.77 0.08; Si 1.80 -1.28 2.26; Si 0.22 -3.14 -0.44; Si 2.40 -0.38 -2.08; Si 2.88 -1.50 0.06; Si -2.42 -0.41 -2.17; C -0.99 1.09 2.97; C 0.04 -1.81 2.86; C 2.06 0.54 2.87; Si -2.32 2.49 -2.02; Si -2.39 2.20 2.33; Si 2.48 2.38 -2.15; Si -0.10 3.64 -2.25; Si -0.26 -3.60 2.32; C -3.04 -1.24 3.04; Si 1.26 0.32 -4.30; Si -4.53 -0.45 0.08; Ti -1.18 -1.06 -4.30; Si 3.79 1.17 2.33; Si -1.25 1.67 -4.25; C 3.09 -2.44 3.03; Si -4.41 -0.07 2.39; Si -0.99 1.11 4.85; Si 1.21 -2.50 -4.28; Si 0.06 -1.82 4.80; Ti 5.17 -0.15 0.46; Si 2.08 0.54 4.81; Ti -4.77 1.02 -2.03; Ti 1.21 3.04 -4.29; Ti 4.85 1.05 -2.13; C 0.39 -0.06 5.44; Si -3.54 0.35 -4.25; Ti 3.59 -1.07 -4.24; Si 3.57 1.66 -4.27; Si -3.02 -1.24 4.88; C 5.12 -0.09 2.88; C -2.68 0.53 5.49; C -1.64 -2.43 5.43; C -0.66 2.89 5.45; Si 3.11 -2.42 4.88; C 1.41 -3.00 5.47; C 2.40 2.30 5.47; C 3.45 -0.63 5.44; Si -1.18 0.34 -6.40; Ti 1.16 -1.08 -6.41; Si 1.11 1.65 -6.40; C -6.10 -0.64 3.01; Si -1.23 -2.47 -6.40; Si 5.14 -0.06 4.80; Ti -1.23 3.05 -6.40; Si 3.55 0.31 -6.39; Si 0.40 -0.06 7.33; Si 6.00 0.34 -4.31; Ti -3.59 -1.07 -6.38; Si -3.63 1.67 -6.38; Si -6.08 -0.64 4.87; Si -2.67 0.54 7.36; Si -1.63 -2.42 7.33; Si -0.65 2.91 7.34; Si 1.43 -3.00 7.36; C -1.31 -0.65 7.94; Si 3.46 -0.64 7.34; C 0.73 1.72 7.95; C 1.76 -1.21 7.95; Si -0.09 -0.41 -8.57; C -2.33 2.32 7.96; C -0.26 -3.59 7.96; Si -5.95 0.30 -6.41; Ti 2.32 1.00 -8.51; Si -0.02 2.35 -8.56; Ti -2.43 0.94 -8.51; Si -4.69 -1.83 7.35; C 3.80 1.12 7.98; Si 2.36 -1.80 -8.51; Si -2.37 -1.78 -8.51; Ti -0.03 -3.16 -8.51; C -4.37 -0.07 7.98; Si 4.69 -0.39 -8.50; Si -4.85 -0.42 -8.51; Si -1.27 -0.64 9.82; Si 0.75 1.73 9.81; Si 1.80 -1.23 9.85; Si -2.33 2.31 9.85; Si -0.23 -3.59 9.84; C -0.94 1.10 10.44; C 0.07 -1.78 10.45; Si 3.81 1.12 9.89; C 2.12 0.57 10.52; Si 2.22 -0.46 -10.53; Si -4.34 -0.03 9.88; Si -0.06 -1.77 -10.65; Ti -0.11 0.97 -10.80; Si -2.50 -0.52 -10.68; C -2.97 -1.27 10.52; Si -2.45 2.39 -10.53; C 3.15 -2.40 10.38; Si 2.30 2.44 -10.67; Si -0.17 3.71 -10.62; Ti 4.57 0.98 -10.68; C 5.22 -0.06 10.51; Ti -4.79 0.94 -10.68; C -6.06 -0.63 10.52; Si -1.59 0.87 12.31; Si 0.72 -1.53 12.34; Ti 0.70 1.79 12.35; Ti -1.55 -2.49 12.25; Si 2.56 0.07 12.42; Si -3.38 -0.74 12.43; Si 0.84 -3.95 12.41; Ti 3.14 -2.41 12.56; Si 5.50 -0.86 12.42"}, "run_times": ["relaxations with the learned potential PET-MAD, which propose the guest's sites, 3 runs (96 to 119 atoms): 59 to 231 s each on 16 vCPUs (AMD EPYC).", "r²SCAN relaxation, 22 runs (96 to 119 atoms): 55 to 902 s each on 8 vCPUs (AMD EPYC, Intel Xeon).", "r²SCAN single point, with a search for lower electronic states, in the DFT code, 11 runs (96 to 119 atoms): 306 to 629 s each on 8 vCPUs (AMD EPYC, Intel Xeon).", "PBEsol stresses of the perfect crystal, for its lattice, in the DFT code (6 atoms): 76 s on 16 vCPUs (AMD EPYC).", "PBEsol single point, with a search for lower electronic states, in the DFT code, 4 runs (96 to 119 atoms): 150 to 289 s each on 8 vCPUs (AMD EPYC).", "RPBE stresses of the perfect crystal, for its lattice, in the DFT code (6 atoms): 59 s on 16 vCPUs (AMD EPYC).", "RPBE single point, with a search for lower electronic states, in the DFT code, 4 runs (96 to 119 atoms): 189 to 381 s each on 8 vCPUs (AMD EPYC).", "r²SCAN single point, with a search for lower electronic states, in the DFT code, 4 runs (119 atoms): 36 to 60 s each on one H200.", "r²SCAN single point, with a search for lower electronic states, in the DFT code, 2 runs (119 atoms): 535 to 678 s each on 16 vCPUs (AMD EPYC, Intel Xeon).", "PBEsol single point, with a search for lower electronic states, in the DFT code, 3 runs (119 atoms): 27 to 30 s each on one H200.", "RPBE single point, with a search for lower electronic states, in the DFT code, 3 runs (119 atoms): 28 to 33 s each on one H200."]}